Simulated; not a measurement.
{"formula": "YScNi2", "space_group": "Fm-3m", "property": "orbital make-up of the electronic states", "method": {"name": "r²SCAN, with Löwdin's projections of the states", "program": "our DFT code", "known_error": "In our tests on 61 crystals, our DFT code and VASP agreed within 0.05 eV on a centre and 1 point on a share nine times in ten, but another choice of orbitals often changes a share by 10 to 60% of itself, and typically moves a centre by 0.1 eV, or by 0.3 for an early metal's d and 0.7 for a metal's p."}, "notes": ["Our DFT code projects the states on free atoms' orbitals, made orthogonal by Löwdin's method, and our own script averages over energy, so counts and shares are approximate.", "A shell's centre is the mean energy of the middle 80% of its filled states, over all its element's atoms, and its marks are the means around their 10% and 90% points. Its count includes its share of the bonds, so a formally empty shell has one too.", "Energies are from the Fermi level, and states are counted down to −12 eV, or −17 for Y 4d and Sc 3d. A shell may have gaps between its marks, so its centre is a mean and needn't be a level. Weight in a distant band can pull a mark far out, and the centre too.", "Densities of states are of both spins, and are converged to about 5%, except beside narrow peaks and in dips. Those at the Fermi level are averaged over about 0.1 eV, so beside a steep edge they take in its tail.", "The rest of the states lies in shells that aren't named, such as most elements' outer s, or in no orbital, as between the atoms. Most metals' empty p shells aren't projected on, so their neighbours' counts and shares take in part of that weight.", "The d shells of Y and Sc are wide enough to take in part of the neighbours' states, so their weight in the filled states and at the Fermi level can be too high."], "values": {"filled_shells": {"Y 4d": {"electrons_per_atom": 2.5, "centre_eV": -2.34, "lower_mark_eV": -3.8, "upper_mark_eV": -0.5}, "Sc 3d": {"electrons_per_atom": 1.8, "centre_eV": -2.05, "lower_mark_eV": -3.6, "upper_mark_eV": -0.4}, "Ni 3d": {"electrons_per_atom": 8.9, "centre_eV": -1.94, "lower_mark_eV": -2.7, "upper_mark_eV": -1.1}}, "states_at_the_fermi_level_per_eV_per_atom": 0.66, "mean_states_per_eV_per_atom_in_ranges_from_the_fermi_level": {"−1.5 to 0 eV": 0.74, "−0.3 to 0 eV": 0.65, "0 to 0.3 eV": 0.71, "0 to 1.5 eV": 1.0}, "shares_at_the_fermi_level_percent": {"Ni 3d": 35, "Y 4d": 23, "Sc 3d": 20, "the rest": 22}, "states_at_the_fermi_level_per_eV_per_atom_of_its_element": {"Y 4d": 0.6, "Sc 3d": 0.54, "Ni 3d": 0.46}}, "structure": {"cell": {"a": 6.525}, "sites": [["Y", "4a", 0, 0, 0], ["Sc", "4b", 0.5, 0.5, 0.5], ["Ni", "8c", 0.25, 0.25, 0.25]], "relaxed_in": "r²SCAN", "starting_structure": "a calculated one from the Alexandria database"}, "ground_state": {"method": "r²SCAN", "program": "our DFT code", "energy_above_hull_meV_per_atom": 65, "magnetic_order": "none"}, "notes_on_the_results": {"notes": ["Within 1.5 eV of the Fermi level the density of states, per eV and atom and averaged over about 0.1 eV, is highest (2.29) at the lower end of that range. Within 1.5 eV of the Fermi level it is lowest (0.27) at the upper end of that range.", "The remaining notes are on the crystal's structure and ground state.", "Another structure of this formula, one from Alexandria in space group Amm2, lies 27 meV per atom below the crystal."]}, "run_times": {"this_property": ["Our DFT code, r²SCAN single point with density of states (4 atoms, 10×10×10 k-mesh, 17×17×17 k-mesh for the density of states): 30 s on 4 vCPUs (Intel Xeon)."]}}